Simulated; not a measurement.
{"formula": "In2AsP", "space_group": "I-42d", "property": "point defect", "of": {"defect": "O on As's site"}, "method": {"name": "HSE06 supercell at one k-point, with the atoms held where r²SCAN+rVV10 left them after a search in PBEsol, and corrected for its size", "program": "VASP 6.6.1, with our DFT code for the band gap and the permittivities, and pydefect 0.10.1 for the correction", "known_error": "Twenty donors' levels were 0.13 eV from measured ones on average, but the eight deeper than 0.1 eV were 0.3 off and the worst 1.2."}, "notes": ["Charges from +1 to −1 were calculated, in a supercell of 48 atoms whose images lie 11.2 Å apart. There, at one mean-value k-point, away from Γ, VASP relaxed eight defect structures with PBEsol, and then, with r²SCAN+rVV10, the best at each charge that the defect held. A relaxation stops, often at its first step in the second functional, once it is predicted to gain under 4 meV more in the first or 8 meV in the second, and that gain is counted. One that runs out of steps may have up to 50 meV left. The size correction (after Kumagai and Oba) uses a static permittivity of 13.9.", "A DX centre isn't ruled out, since the search has missed that deep state of charge −1 in other such donors. Only the nearest neighbours are listed, so longer bonds may be left out.", "A shallow level's depth isn't the hybrid's own, since the model takes its mass and permittivity from the study in r²SCAN."], "caution": "The crystal's structure or ground state is in some doubt; see the notes after the results.", "structure": {"cell": {"a": 5.984, "c": 11.958}, "sites": [["In", "8d", 0.2606, 0.25, 0.125], ["As", "4a", 0, 0, 0], ["P", "4b", 0, 0, 0.5]], "relaxed_in": "r²SCAN+rVV10", "starting_structure": "a calculated one from the Alexandria database"}, "values": {"host_band_gap_eV": 0.91, "stable_charges": [1, 0], "transition_levels": [{"charges": "+1/0", "above_valence_band_eV": 0.91, "below_conduction_band_eV": 0.0, "kind": "shallow donor"}]}, "ground_state": {"method": "r²SCAN+rVV10", "program": "our DFT code", "energy_above_hull_meV_per_atom": 2, "magnetic_order": "none"}, "notes_on_the_results": {"notes": ["VASP then ran HSE06 on three of the defect's structures and on the perfect cell, with the atoms held. Those are the states that were stable in r²SCAN or might become so, and the hybrid hasn't tested any other charge. The valence-band top is the perfect cell's highest level, moved by r²SCAN's step from its k-point to the true top, and the gap of 0.9 eV is HSE06's by our DFT code.", "As the Fermi level rises through the gap, the defect's charge goes from +1 to 0. (+1/0) is shallow: no deeper state of its electron was found, and a hydrogen-like model with a calculated band mass of 0.069 free-electron masses binds it by under 0.01 eV. No negative state was found to be stable in the gap (though the crossing (+1/−1) lies only 0.17 eV inside the conduction band).", "Counting from the valence-band top, the study from r²SCAN+rVV10's energies, in the same gap, has (+1/0) at 0.81 eV.", "At a charge of +1, it has 4 In at 2.35 Å, where As had 4 In at 2.63 Å.", "The remaining notes are on the crystal's structure and ground state.", "At its size, the gap in r²SCAN+rVV10 is typically 20 to 40% too narrow, by our tests, and can be under half the real one."]}, "run_times": {"this_property": ["Our DFT code, r²SCAN single point, 2 runs (8 atoms): 8 s (75 k-points) and 11 s (200 k-points) on 4 vCPUs (AMD EPYC).", "Our DFT code, r²SCAN single point with band energies, 3 runs (8 atoms): from 8 s (147 k-points, bands at 3 k-points) to 22 s (147 k-points, bands at 70 k-points) on 4 vCPUs (AMD EPYC), summing to 42 s.", "Our DFT code, HSE06 single point (8 atoms, 75 k-points): 27 s on 16 vCPUs (AMD EPYC).", "Our DFT code, r²SCAN DFPT Γ-point phonons, permittivity and Born charges with their ground state (8 atoms, 200 k-points, further k-points of its own for the field's response): 44 s on 16 vCPUs (AMD EPYC).", "pydefect, finite-size charge corrections, 10 runs: 2 s each on 4 vCPUs, summing to 20 s.", "Its runs, timed or not, include those on the perfect crystal, and the semilocal search for the defect's structures."]}}